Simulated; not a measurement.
{"formula": "Ba2Cu2FeF12", "space_group": "P-1", "property": "dielectric response", "method": {"name": "PBEsol+U (U = 7 eV on Cu and 3.5 eV on Fe) perturbation theory, at 0 K, in its magnetic order", "program": "dft", "known_error": "In our tests of PBEsol on magnetic insulators, nearly all with a U, the electronic permittivity was typically 17% above the measured one (17 crystals, whose mean errors ran from 5 to 40%), and the static one typically 15% off, mostly too high, and at worst by about 43% (19, many measured at room temperature)."}, "notes": ["The indices and the reflectance, at normal incidence, hold well below the gap and above the vibrations, and the polarisability is by Clausius and Mossotti's relation. A single permittivity is a mean over directions, and the single index and the reflectance follow from the mean electronic permittivity. The principal indices are listed lowest first, and the birefringence is their spread.", "Tensors have x along a and y in the plane of a and b, and a Born tensor is that of the atom at its site's listed position, with a row for each direction of the field. An element's sites are numbered in the structure's order.", "The listed frequencies are harmonic, at Γ and transverse, with each degenerate set given once. Stability away from Γ wasn't calculated.", "The remaining notes are on the crystal's structure and ground state.", "r²SCAN+U can choose the wrong magnetic order, or give one to a crystal that really has none."], "caution": "Some of these results are doubtful; see the notes after them.", "structure": {"cell": {"a": 5.317, "b": 6.872, "c": 7.36, "alpha": 64.7, "beta": 70.19, "gamma": 73.86}, "sites": [["Ba", "2i", 0.2078, 0.295, 0.2664], ["Cu", "2i", 0.4408, 0.7247, 0.3353], ["Fe", "1a", 0, 0, 0], ["F", "2i", 0.0411, 0.7149, 0.0035], ["F", "2i", 0.0953, 0.888, 0.2657], ["F", "2i", 0.2559, 0.4672, 0.5424], ["F", "2i", 0.3275, 0.8448, 0.5395], ["F", "2i", 0.3777, 0.0201, 0.8479], ["F", "2i", 0.4769, 0.3998, 0.8615]], "relaxed_in": "r²SCAN+U (U = 2.5 eV on Fe)", "starting_structure": "a guess, made by putting other elements into another crystal's structure, and relaxing or resizing it with learned potentials"}, "values": {"static_permittivity": 11.9, "electronic_permittivity": 3.18, "ionic_permittivity": 8.71, "refractive_index": 1.78, "principal_refractive_indices": [1.731, 1.789, 1.826], "birefringence": 0.095, "reflectance_below_the_gap": 0.079, "electronic_polarisability_Å3_per_formula_unit": 22.9, "static_permittivity_tensor": [[12.0, 1.8, -1.5], [1.8, 11.1, -3.1], [-1.5, -3.1, 12.5]], "electronic_permittivity_tensor": [[3.27, 0.01, -0.13], [0.01, 3.19, 0.05], [-0.13, 0.05, 3.07]], "born_charges_e": [{"site": "Ba", "mean": 2.83, "tensor": [[2.75, -0.1, -0.11], [0.08, 2.9, 0.16], [-0.07, 0.23, 2.84]]}, {"site": "Cu", "mean": 2.09, "tensor": [[2.18, -0.04, 0.1], [-0.1, 2.09, 0.11], [0.3, -0.09, 2.01]]}, {"site": "Fe", "mean": 3.45, "tensor": [[3.82, -0.15, 0.48], [-0.07, 3.09, -0.2], [-0.03, 0.21, 3.43]]}, {"site": "F1", "mean": -0.86, "tensor": [[-0.57, -0.29, -0.17], [-0.36, -1.47, -0.04], [-0.15, -0.06, -0.55]]}, {"site": "F2", "mean": -1.19, "tensor": [[-1.39, 0.3, -0.59], [0.31, -0.72, 0.25], [-0.44, 0.18, -1.46]]}, {"site": "F3", "mean": -1.23, "tensor": [[-1.3, 0.15, 0.05], [0.17, -1.25, 0.1], [-0.12, 0.21, -1.16]]}, {"site": "F4", "mean": -1.19, "tensor": [[-1.12, -0.03, -0.06], [-0.02, -1.25, -0.18], [-0.21, -0.22, -1.21]]}, {"site": "F5", "mean": -1.01, "tensor": [[-1.56, 0.35, 0.52], [0.19, -0.59, -0.05], [0.63, -0.19, -0.86]]}, {"site": "F6", "mean": -1.16, "tensor": [[-0.9, -0.25, 0.01], [-0.25, -1.26, -0.23], [0.08, -0.15, -1.33]]}], "infrared_active_frequencies_cm-1": [59, 87, 96, 124, 130, 141, 158, 166, 179, 201, 208, 222, 227, 253, 282, 302, 308, 324, 360, 414, 469, 478, 612, 658], "permittivity_that_each_adds": [3.03, 1.6, 0.82, 0.46, 0.26, 0.05, 0.13, 0.11, 0.08, 0.09, 0.69, 0.25, 0.07, 0.11, 0.11, 0.08, 0.01, 0.04, 0.08, 0.24, 0.07, 0.17, 0.1, 0.07], "other_optical_frequencies_cm-1": [65, 77, 83, 94, 116, 122, 134, 142, 160, 163, 190, 204, 231, 242, 254, 267, 300, 313, 353, 409, 444, 476, 497, 552], "highest_polar_longitudinal_frequency_cm-1": 682}, "ground_state": {"method": "r²SCAN+U", "program": "dft", "energy_above_hull_meV_per_atom": 0, "magnetic_order": "antiferromagnetic", "kind_of_order_is_decided_in_this_method": false}, "notes_on_the_results": {"notes": ["For one entry of the Born tensor of the site Fe, PBEsol+U, on its own structure, gives 3.43 e and HSE06 gives 9.01 e. So large a difference is rare in our runs, and either calculation's Born charges may be far off, as may any figure that rests on them.", "In r²SCAN+U the gap is under 0.3 eV, so the crystal was relaxed again in PBEsol+U, with a U of 7 eV on Cu and 3.5 eV on Fe. These results are for that crystal, and the structure that is given is the one from which it began. The new cell is 1.0% larger, and its gap on the k-mesh is 0.89 eV.", "The least direct gap is only 0.89 eV in PBEsol+U, whose gaps are usually too narrow, so the electronic permittivity and the figures that grow with it may be too large. In our tests r²SCAN's ε∞ was 7% above measurement in GaAs, but 29% in Cu₂O, whose band edge has d states.", "Of the 8.71 that the ions add to the mean permittivity, 3.03 comes from the vibration at 59 cm⁻¹ (kinetic energy 54% Ba and 31% F), 1.60 from that at 87 cm⁻¹ (49% Ba and 35% F) and 0.82 from that at 96 cm⁻¹ (50% F, 35% Ba and 12% Fe). The polar vibrations' mean frequency, weighted by what each adds and taken over inverse squares, is 83 cm⁻¹.", "The lowest optical vibration's kinetic energy is 54% Ba and 31% F, and the highest one's 58% F and 42% Fe.", "With so narrow a gap the electronic permittivity can be far off.", "The structure's symmetry forbids piezoelectricity.", "The remaining notes are on the crystal's structure and ground state.", "The magnetic order is undecided, since the lowest states are too close to rank with confidence.", "The crystal has moments on Cu, which has no U, and in our tests on such compounds so narrow a gap in r²SCAN+U was typically a seventh of HSE06's."]}, "run_times": {"this_property": ["PBEsol+U single point, 4 runs (34 atoms, spin-polarised): from 17 s (24 k-points) to 4.6 min (96 k-points) on 16 vCPUs (Intel Xeon), summing to 6.8 min.", "PBEsol+U search for the lowest filling of the orbitals (34 atoms, 6 k-points, spin-polarised, light settings): 7.1 min on 4 vCPUs (Intel Xeon).", "PBEsol+U relaxation (34 atoms, 100 k-points, spin-polarised, 14 steps): 6.6 min on 16 vCPUs (Intel Xeon).", "PBEsol+U single point with band energies, 2 runs (34 atoms, 84 k-points, spin-polarised): 61 s (bands at 152 k-points) and 66 s (bands at 30 k-points) on 16 vCPUs.", "PBEsol+U DFPT Γ-point phonons, permittivity and Born charges with their ground state (34 atoms, 48 k-points, further k-points of its own for the field's response, spin-polarised): 9.7 min on 16 vCPUs (Intel Xeon).", "Together these used 7.2 vCPU-hours."]}}